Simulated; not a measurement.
{"formula": "AgIr2F11", "space_group": "I4/mcm", "property": "electric field gradients and quadrupole couplings", "method": {"name": "r²SCAN", "program": "dft", "known_error": "These runs use the DFT code's usual PAW data, as the ground state did."}, "notes": ["The gradients are for atoms at rest. Vzz is the tensor's principal value of largest size. A coupling is the size of eQVzz/h, for the isotope's tabulated quadrupole moment Q (Stone, IAEA, INDC(NDS)-0833, 2021). A site's number counts its element's sites in the structure's order.", "Spin–orbit coupling is left out, which can move the gradients at and beside Ir. In our tests it moved some heavy elements' by next to nothing, and Bi's in Bi₂Se₃ by over half.", "The gradients are those of the magnetic state, whose order, uneven filling of the orbitals or slight distortion can give a site a gradient or an asymmetry that the structure's symmetry forbids. Where it makes a site's atoms differ, the largest is given. An NQR line leaves out the hyperfine field of that order, which would split it.", "The gradient at Ir depends on how its open d shell is filled, which spin–orbit coupling, left out here, can change. In our tests on four salts of Fe with nearly degenerate d orbitals, the splittings were mostly 1.6 to 3 times too large.", "The remaining notes are on the crystal's structure and ground state.", "The ground state's band edges weren't searched for again with spin–orbit coupling, so its gap with that may be too wide. The ground state's two gaps alone don't show whether spin–orbit coupling has inverted the bands.", "With spin–orbit coupling a gap in r²SCAN is usually too narrow, unless the bands are inverted, so it needn't be nearer the real one than the gap without.", "The magnetic orders were compared without spin–orbit coupling, which is strong on Ir, and can change which is lowest.", "r²SCAN can choose the wrong magnetic order, or give one to a crystal that really has none."], "caution": "The crystal's structure or ground state is in some doubt; see the notes after the results.", "structure": {"cell": {"a": 9.002, "c": 10.402}, "sites": [["Ag", "4a", 0, 0, 0.25], ["Ir", "8h", 0.1566, 0.6566, 0], ["F", "4d", 0, 0.5, 0], ["F", "8h", 0.3015, 0.8015, 0], ["F", "32m", 0.0544, 0.237, 0.3716]], "relaxed_in": "r²SCAN", "starting_structure": "a calculated one from the Alexandria database"}, "values": {"sites": {"Ag": {"Vzz_1e21_V_per_m2": 2.69, "asymmetry": 0.0}, "Ir": {"Vzz_1e21_V_per_m2": 0.74, "asymmetry": 0.3, "Vzz_axis": "at right angles to c", "isotope": "191Ir", "quadrupole_coupling_size_MHz": 14.6, "highest_NQR_line_MHz": 7.39}, "F1": {"Vzz_1e21_V_per_m2": 20.7, "asymmetry": 0.05}, "F2": {"Vzz_1e21_V_per_m2": 23.3, "asymmetry": 0.01}, "F3": {"Vzz_1e21_V_per_m2": 17.8, "asymmetry": 0.2}}}, "ground_state": {"method": "r²SCAN", "program": "dft", "energy_above_hull_meV_per_atom": 26, "magnetic_order": "antiferromagnetic"}, "notes_on_the_results": {"notes": ["By Löwdin's projections in the DFT code, Ir's d orbitals hold 6.42 electrons, and dxy + dx²−y² − (dxz + dyz)/2 − dz² is +0.13, with z along the axis of Vzz. These counts move charge from anions to cations, so they compare only between sites with like neighbours, and to about 0.03 electron. A positive imbalance makes Vzz more positive, but uneven p orbitals, which aren't counted, often outweigh it.", "The gradient at Ir is less sure than the known error says.", "The remaining notes are on the crystal's structure and ground state.", "Without a U, the gap in r²SCAN of a compound with moments on an open d shell can be several times too narrow."]}, "run_times": {"this_property": ["r²SCAN single point with electric field gradients (56 atoms, 48 k-points, spin-polarised): 88 s on 16 vCPUs (Intel Xeon).", "r²SCAN single point (56 atoms, 48 k-points, spin-polarised): 61 s on 16 vCPUs (AMD EPYC).", "Together these used 40 vCPU-minutes."]}}